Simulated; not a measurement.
{"formula": "Rb3KMg2Sn2", "space_group": "Pm", "property": "electric field gradients and quadrupole couplings", "method": {"name": "r²SCAN", "program": "dft", "known_error": "In our tests on 74 crystals, 83 quadrupole couplings of various elements lay typically 10% from the measured ones, and within 25% four times in five, though small ones can be far off."}, "notes": ["The gradients are for atoms at rest. Vzz is the tensor's principal value of largest size. A coupling is the size of eQVzz/h, for the isotope's tabulated quadrupole moment Q (Stone, IAEA, INDC(NDS)-0833, 2021). A site's number counts its element's sites in the structure's order.", "Spin–orbit coupling is left out, which can move the gradients at and beside Sn. In our tests it moved some heavy elements' by next to nothing, and Bi's in Bi₂Se₃ by over half."], "caution": "Some of these results are doubtful; see the notes after them.", "values": {"sites": {"Rb1": {"Vzz_1e21_V_per_m2": -2.42, "asymmetry": 0.27, "isotope": "87Rb", "quadrupole_coupling_size_MHz": 7.83, "highest_NQR_line_MHz": 3.96}, "Rb2": {"Vzz_1e21_V_per_m2": -2.39, "asymmetry": 0.52, "isotope": "87Rb", "quadrupole_coupling_size_MHz": 7.72, "highest_NQR_line_MHz": 4.03}, "Rb3": {"Vzz_1e21_V_per_m2": -2.55, "asymmetry": 0.25, "isotope": "87Rb", "quadrupole_coupling_size_MHz": 8.22, "highest_NQR_line_MHz": 4.16}, "K": {"Vzz_1e21_V_per_m2": -0.99, "asymmetry": 0.59, "isotope": "39K", "quadrupole_coupling_size_MHz": 1.45, "highest_NQR_line_MHz": 0.764}, "Mg": {"Vzz_1e21_V_per_m2": -4.03, "asymmetry": 0.09, "Vzz_axis": "towards a neighbouring Sn", "isotope": "25Mg", "quadrupole_coupling_size_MHz": 19.4, "highest_NQR_line_MHz": 5.81}, "Sn1": {"Vzz_1e21_V_per_m2": 2.38, "asymmetry": 0.02}, "Sn2": {"Vzz_1e21_V_per_m2": 3.49, "asymmetry": 0.93}}}, "structure": {"cell": {"a": 7.193, "b": 6.641, "c": 7.303, "beta": 103.91}, "sites": [["Rb", "1a", 0, 0, 0], ["Rb", "1a", 0.3428, 0, 0.6649], ["Rb", "1b", 0.0747, 0.5, 0.3894], ["K", "1b", 0.7307, 0.5, 0.724], ["Mg", "2c", 0.5388, 0.2499, 0.1974], ["Sn", "1a", 0.7861, 0, 0.4504], ["Sn", "1b", 0.2947, 0.5, 0.9413]], "relaxed_in": "r²SCAN", "starting_structure": "a calculated one from the Open Quantum Materials Database"}, "ground_state": {"method": "r²SCAN", "program": "dft", "energy_above_hull_meV_per_atom": 2, "magnetic_order": "none"}, "notes_on_the_results": {"notes": ["Among the atoms of Mg, Vzz lies along 2 different directions.", "Where the asymmetry is near 1, Vzz's sign and axis say little.", "The remaining notes are on the crystal's structure and ground state.", "In r²SCAN, a gap as narrow as this crystal's is often half the real one, or less."]}, "run_times": {"this_property": ["r²SCAN single point with electric field gradients (8 atoms, 120 k-points): 33 s on 4 vCPUs (Intel Xeon)."]}}